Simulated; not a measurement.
{"formula": "Sr7W4O19", "space_group": "C2/m", "property": "relaxed structure and formation energy", "method": {"name": "r²SCAN", "program": "dft", "known_error": "On oxides and halides in our tests, it missed measured formation enthalpies by 0.07 eV per atom and volumes by 1% on average. Its competing phases and elements may have used any of our builds. Put on one zero, their energies agreed within 0.13 meV per atom in nine of ten, but about one magnetic run in fifty ended in another state."}, "notes": ["A learned potential took the relaxation's first steps, and DFT finished it. No distortion of lower symmetry was looked for, except any that an order of spins or orbitals brings, so the crystal may be unstable against one.", "The values with spin–orbit coupling rest on a further run, with no atom moved. All the others leave it out.", "The hull is built from a list of measured and predicted phases of these elements, in the same method. Most of those were relaxed by a learned potential and then loosely by DFT, which in a few left the potential's cell as it was.", "In our tests the cohesive energies of 22 transition metals missed by 0.4 eV per atom on average, and a compound carries its elements' errors in proportion.", "A label such as Sr1 counts that element's sites, in the structure's order.", "The formation energy is relative to fcc Sr (ferromagnetic in r²SCAN, unlike the real metal; the moments lower that metal by about 8 meV per Sr atom), bcc W and O₂ molecules.", "Our list of phases has no other structure of this formula, so none was compared.", "The relaxed crystal is itself among the listed phases, one from the Materials Project.", "In a wide-gap oxide of Ti, V, Nb, Ta, Mo or W, the gap in r²SCAN is typically 0 to 15% below the measured edge of absorption, by our tests."], "structure": {"cell": {"a": 13.728, "b": 5.597, "c": 10.442, "beta": 98.17}, "sites": [["Sr", "2a", 0, 0, 0], ["Sr", "4i", 0.0829, 0, 0.6615], ["Sr", "4i", 0.2924, 0, 0.9125], ["Sr", "4i", 0.3604, 0, 0.5474], ["W", "4i", 0.1748, 0, 0.2825], ["W", "4i", 0.4638, 0, 0.1808], ["O", "2b", 0, 0.5, 0], ["O", "4i", 0.1007, 0, 0.4277], ["O", "4i", 0.1949, 0, 0.1118], ["O", "4i", 0.4535, 0, 0.3559], ["O", "8j", 0.0713, 0.2598, 0.2149], ["O", "8j", 0.1219, 0.2549, 0.8706], ["O", "8j", 0.2426, 0.2582, 0.6539]], "relaxed_in": "r²SCAN", "before_relaxation": {"source": "a calculated one from the Materials Project", "space_group": "C2/m", "cell": {"a": 13.737, "b": 5.605, "c": 10.47, "beta": 98.22}, "sites": [["Sr", "2a", 0, 0, 0], ["Sr", "4i", 0.0831, 0, 0.6612], ["Sr", "4i", 0.2914, 0, 0.9124], ["Sr", "4i", 0.36, 0, 0.5468], ["W", "4i", 0.1747, 0, 0.2823], ["W", "4i", 0.464, 0, 0.1807], ["O", "2b", 0, 0.5, 0], ["O", "4i", 0.1008, 0, 0.4279], ["O", "4i", 0.1954, 0, 0.1113], ["O", "4i", 0.4538, 0, 0.3561], ["O", "8j", 0.0715, 0.2593, 0.2147], ["O", "8j", 0.1223, 0.2543, 0.8705], ["O", "8j", 0.242, 0.2577, 0.6536]]}}, "values": {"formation_energy_eV_per_atom": -2.95, "energy_above_hull_meV_per_atom": 4, "cohesive_energy_eV_per_atom": 6.23, "band_gap_eV": 3.21, "gap_is_direct": false, "least_direct_gap_eV": 3.23, "density_g_per_cm3": 6.91, "volume_Å3_per_atom": 13.24, "magnetic_order": "none", "formation_energy_with_spin_orbit_eV_per_atom": -2.943, "band_gap_with_spin_orbit_eV": 3.17, "least_direct_gap_with_spin_orbit_eV": 3.18, "dimensions_of_bonding": 3, "is_polar": false, "nearest_neighbours_Å": {"W–O": 1.83, "Sr–O": 2.49}, "neighbours": {"Sr1": "12 O at 2.70 to 2.80 Å [SrO₁₂ cuboctahedron]", "Sr2 and Sr4": "10 O at 2.49 to 3.01 Å", "Sr3": "12 O at 2.63 to 3.05 Å [SrO₁₂ anticuboctahedron]", "W1 and W2": "6 O at 1.83 to 2.08 Å [WO₆ octahedron, uneven bonds, angles 82 to 100°]", "O1 and O5": "2 W at 1.99 to 2.08 Å (170 to 180° apart) and 4 Sr at 2.74 to 3.01 Å", "O2, O3, O4 and O6": "1 W at 1.84 to 1.94 Å and 4 Sr at 2.49 to 2.85 Å", "O7": "1 W at 1.83 Å and 4 Sr (3 at 2.54 to 2.72 and 1 at 3.05 Å)"}, "shortest_distances_of_other_pairs_Å": {"Sr–W": 3.35, "Sr–Sr": 3.61}, "lowest_mixture_of_other_formulas": [{"formula": "Sr2WO5", "space_group": "C2/m", "share_of_atoms": 0.8, "formation_energy_eV_per_atom": -2.97, "structure_is_from": "our own calculations"}, {"formula": "SrWO4", "space_group": "I4_1/a", "share_of_atoms": 0.2, "formation_energy_eV_per_atom": -2.89, "structure_is_from": "the Materials Project"}], "energy_above_that_mixture_meV_per_atom": 4}, "notes_on_the_results": {"notes": ["Through its 10 to 12 O, each Sr shares faces with 5 to 8 Sr and 3 to 6 W, edges with 0 to 4 Sr and 0 to 1 W, and corners with 6 to 9 Sr and 0 to 3 W. Through its 6 O, W1 shares faces with 6 Sr, an edge with 1 Sr, and corners with 4 Sr and 2 W (W–O–W 170°). Through its 6 O, W2 shares faces with 7 Sr, and corners with 3 Sr and 3 W (W–O–W 170 to 180°).", "No moments survive from a start with parallel spins.", "The band gap is indirect, from the zone-boundary point k = (0, 0, 0.5) to the zone-boundary point k = (1, 0, 0). The least direct gap lies at the zone-boundary point k = (0, 0, 0.5). Here k is in the reciprocal axes of the conventional cell."]}, "run_times": {"relaxation_and_ground_state": ["The learned potential PET-MAD, first guess at the structure, which DFT may not use (30 atoms): 10 s on 4 vCPUs (Intel Xeon).", "r²SCAN single point, 2 runs (30 atoms): 11 s (98 k-points) and 13 s (30 k-points, spin-polarised) on 16 vCPUs (AMD EPYC).", "r²SCAN single point (30 atoms, 16 k-points): 17 s on 4 vCPUs (AMD EPYC).", "r²SCAN relaxation (30 atoms, 30 k-points, 7 steps): 11 s on 16 vCPUs (AMD EPYC).", "r²SCAN single point with band energies, 2 runs (30 atoms, 30 k-points): 13 s (bands at 34 k-points) and 22 s (bands at 80 k-points) on 16 vCPUs (AMD EPYC).", "r²SCAN+SOC single point with band energies (30 atoms, 16 k-points, bands at 10 k-points): 23 s on 16 vCPUs (AMD EPYC).", "Together these used 27 vCPU-minutes."]}}